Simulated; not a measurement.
{"formula": "Nb5GaB2", "space_group": "I4/mcm", "property": "Bader charges", "method": {"name": "r²SCAN, with Bader's analysis of the density", "program": "our DFT code", "known_error": "In our tests on over 100 crystals, our DFT code's and VASP's mean charges of an element differed by 0.01 e in the median, and by about 0.3 e at most, in perchlorates, where our DFT code's match a calculation with all the electrons."}, "notes": ["Sites are numbered by element in the order of the structure's list, and are given only where an element's atoms differ by 0.05 e or more.", "A Bader charge is not an oxidation state: in a salt it's usually smaller, and in an alloy it also counts how the atoms share the space.", "Our own script averages the atoms' charges, and gives any maximum of the density on a bond between two like atoms of a non-metal or metalloid to those atoms.", "Electrons between the atoms, as in an electride, count as an atom's unless the density has a maximum there."], "structure": {"cell": {"a": 6.282, "c": 11.769}, "sites": [["Nb", "4c", 0, 0, 0], ["Nb", "16l", 0.1707, 0.6707, 0.1339], ["Ga", "4a", 0, 0, 0.25], ["B", "8h", 0.387, 0.887, 0]], "relaxed_in": "r²SCAN", "starting_structure": "a calculated one from the Alexandria database"}, "values": {"mean_charges_e": {"Nb": 0.82, "Ga": -1.3, "B": -1.39}, "charges_of_unlike_sites_e": {"Nb1": 0.58, "Nb2": 0.88}, "mean_basin_volumes_Å3": {"Nb": 15.1, "Ga": 18.0, "B": 11.3}}, "ground_state": {"method": "r²SCAN", "program": "our DFT code", "energy_above_hull_meV_per_atom": 18, "magnetic_order": "none"}, "run_times": {"this_property": ["Our DFT code, r²SCAN single point with Bader charges (16 atoms, 432 k-points): 49 s on 4 vCPUs (AMD EPYC)."]}}